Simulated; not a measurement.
{"material": "Sc on β-Ga₂O₃(100)", "family": "contacts to zinc oxide and gallium oxide", "design": {"semiconductor": "beta-Ga2O3", "face": "(100)", "contact": "Sc"}, "method": "Our DFT code. The contact is strained by up to 7% to fit the semiconductor's face, in up to eight orientations. For each, the learned potential PET-MAD searches where the two crystals end and how their outer atoms lie. Cells are ranked by its interface energy plus its energy for straining 1 nm of the contact. The lowest four, of those within 0.4 J/m² of the lowest, are relaxed in r²SCAN with PAW at 480 eV. Each alternates semiconductor and contact, with no vacuum and two interfaces, which are searched separately. Unless the face is polar, its barrier is the mean of the two. The electrostatic potential in the semiconductor's middle places the bulk's HSE06 band edges against r²SCAN's Fermi level, and the result is the mean over the cells. A cell's k-mesh is shifted to leave out the zone's centre and its other high-symmetry points, so that r²SCAN's narrow gap holds the Fermi level back less. VASP supplied the edges' small steps from the k-mesh to the true extrema, and the valence edge's rise by spin–orbit coupling.", "check_against_measurements": {"summary": "This method failed its comparison with measurements on such contacts. Against published electron barriers of 28 contacts on ZnO and β-Ga₂O₃, it was 0.57 eV off (root mean square), and 0.28 eV too low on average. The difference between two contacts was 0.75 eV off, which is worse than the 0.25 eV of predicting none, as it makes barriers vary with the metal far more than measured ones do. Compounds and interface energies are unchecked. That comparison came before the search was made to favour stoichiometric faces, and a rerun of most of its cases was still worse than predicting none. The calculated gaps of ZnO and β-Ga₂O₃ are only 2.50 and 4.19 eV, against a measured 3.35 (as quoted in Allen's thesis, University of Canterbury, 2008) and 4.88 (as quoted by Mock et al., Physical Review B 96, 245205, 2017), so hole barriers are probably too low. So these values are this method's, and aren't known to be a real contact's.", "properties": {}}, "no_result": "1 of its 1 cells gave no result, as their electrons didn't reach self-consistency, their distances or energies were impossible, or their runs were lost.", "run_times": ["structure search with the learned potential PET-MAD, 2 runs (113 to 223 atoms): 338 to 1,090 s each on 16 vCPUs (AMD EPYC, Intel Xeon).", "r²SCAN relaxation in our DFT code (113 atoms): 147 s on 16 vCPUs (AMD EPYC).", "r²SCAN single point in our DFT code (113 atoms): 1,355 s on 16 vCPUs (Intel Xeon)."]}